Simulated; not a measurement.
{"formula": "La6Sb2As3Se", "space_group": "C2/m", "property": "Mössbauer parameters", "of": {"nucleus": "121Sb"}, "method": {"name": "r²SCAN+rVV10", "program": "dft", "known_error": "In our tests its isomer shifts missed 16 measured ones by 0.5 mm/s on average, and its quadrupole couplings missed 83 measured ones of various elements, three of them Sb's, by 10% in the median."}, "notes": ["The parameters are for atoms at rest. Velocities are for the γ ray of 37.13 keV. The coupling is eQVzz, for the ground level's tabulated quadrupole moment Q of −543 mb (Stone, IAEA, INDC(NDS)-0833, 2021).", "The isomer shift is against InSb, from the density at the nucleus by a straight line that is fitted to the measured shifts of 16 sites. In our tests that line put InSb itself at +0.47 mm/s, and not at zero. How well it ranks similar crystals hasn't been tested.", "Spin–orbit coupling is left out, which can move the gradients at and beside Sb. In our tests it moved some heavy elements' by next to nothing, and Bi's in Bi₂Se₃ by over half."], "caution": "Some of these results are doubtful; see the notes after them.", "structure": {"cell": {"a": 19.376, "b": 4.435, "c": 8.897, "beta": 103.57}, "sites": [["La", "4i", 0.1634, 0, 0.0916], ["La", "4i", 0.168, 0, 0.5735], ["La", "4i", 0.4963, 0, 0.7544], ["Sb", "4i", 0.3346, 0, 0.169], ["As", "2a", 0, 0, 0], ["As", "4i", 0.3338, 0, 0.6651], ["Se", "2c", 0, 0, 0.5]], "relaxed_in": "r²SCAN+rVV10", "starting_structure": "a calculated one from the Alexandria database"}, "values": {"sites": {"Sb": {"isomer_shift_mm_per_s": 1.04, "quadrupole_coupling_mm_per_s": -0.33, "Vzz_1e21_V_per_m2": 0.75, "asymmetry": 0.41, "Vzz_axis": "at 31° to its shortest bond (to La)"}}}, "ground_state": {"method": "r²SCAN+rVV10", "program": "dft", "energy_above_hull_meV_per_atom": 18, "magnetic_order": "none"}, "notes_on_the_results": {"notes": ["At Sb, a coarser mesh of k-points changes the quadrupole coupling by 0.02 mm/s.", "By Löwdin's projections, Sb's valence shell holds 1.52 s and 3.89 p electrons, of which the p orbital along the axis of Vzz holds 1.30 electrons, and the two across it 1.29 each on average. These counts move charge from anions to cations, so they compare only between sites with like neighbours, and to about 0.03 electron. In our tests an imbalance of under 0.2 electron followed the gradient poorly. In a few test crystals an s electron was worth about −19 mm/s of shift, and a p electron +1."]}, "run_times": {"this_property": ["r²SCAN+rVV10 single point with electric field gradients, 2 runs (12 atoms): 24 s (288 k-points) and 36 s (525 k-points) on 16 vCPUs (AMD EPYC).", "r²SCAN+rVV10 single point (12 atoms, 288 k-points): 37 s on 16 vCPUs (AMD EPYC).", "Together these used 26 vCPU-minutes."]}}